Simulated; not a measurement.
{"formula": "InPS4", "space_group": "I-4", "property": "surface energy and band edges", "of": {"face": "(0 0 1)", "termination": "half a plane of In, with 2 S at 1.18 Å beneath it as cut"}, "method": {"name": "r²SCAN on a slab, with HSE06 for the band edges that are marked so", "program": "dft", "known_error": "In our tests on ten faces, ionisation energies were on average 0.4 eV off in HSE06 and 0.8 in r²SCAN, and up to 1.1 and 1.7 too low (MgO), and seven faces' affinities 0.3 and 0.4 eV off on average, and up to 0.9 and 1.2; the surface energy is untested."}, "notes": ["The band edges are the crystal's own, and leave out the face's states in the gap.", "The cut leaves half of one plane on each side, and a face that ends in a whole plane can have very different values.", "The cut breaks 6.0 In–S (2.50 Å) bonds per nm², for the two new faces together.", "The slab is bare and stoichiometric. A learned potential (PET-OMat) chose its cut and starting positions, from which r²SCAN relaxed it, with its middle held. A reconstruction may have been missed.", "The remaining notes are on the crystal's structure and ground state.", "The gap in r²SCAN is typically 20 to 30% too narrow, by our tests."], "caution": "Some of these results are doubtful; see the notes after them.", "structure": {"cell": {"a": 5.757, "c": 9.043}, "sites": [["In", "2a", 0, 0, 0], ["P", "2c", 0, 0.5, 0.25], ["S", "8g", 0.1953, 0.2688, 0.3693]], "relaxed_in": "r²SCAN", "starting_structure": "a measured one from the Crystallography Open Database", "slab": {"atoms": 72, "thickness_A": 27.1, "surface_cell": {"a": 8.14, "b": 8.14, "gamma": 90.0}}}, "values": {"surface_energy_J_per_m2": 0.48, "ionisation_energy_eV": 6.83, "electron_affinity_eV": 3.96, "ionisation_energy_hse06_eV": 7.28, "electron_affinity_hse06_eV": 3.79, "gap_at_face_eV": 1.83, "filled_surface_states_above_valence_top_eV": 0.34, "empty_surface_states_below_conduction_bottom_eV": 0.7, "tensile_surface_stress_averaged_over_directions_N_per_m": -0.4, "outer_atoms_move_out_from_slab_middle_A": {"In": -1.85}}, "ground_state": {"method": "r²SCAN", "program": "dft", "energy_above_hull_meV_per_atom": 0, "magnetic_order": "none"}, "notes_on_the_results": {"notes": ["Relaxing moves In atoms by up to 1.8 Å, so the values are of a face that has rearranged, and may no longer end as it was cut.", "The remaining notes are on the crystal's structure and ground state.", "Learned potentials relaxed some other structures of this formula and put them higher, and DFT didn't calculate them, so one may still be lower."]}, "run_times": {"this_property": ["The learned potential PET-OMat, first guess at the structure, which DFT may not use (6 atoms): 11 s on 4 vCPUs (AMD EPYC).", "The learned potential PET-OMat, screening and relaxations of candidate slabs, 3 runs (at most 128 atoms): from 91 s (1 face) to 4.3 min (13 faces) on 16 vCPUs (AMD EPYC), summing to 7.5 min.", "r²SCAN relaxation in a fixed cell, 6 runs (cell with vacuum): from 18 s (72 atoms, 4 k-points, 6 steps) to 62 s (42 atoms, 6 k-points, 8 steps) on 16 vCPUs, summing to 3.3 min.", "r²SCAN single point, 7 runs (cell with vacuum): from 10 s to 32 s (both of those: 42 atoms, 12 k-points) on 16 vCPUs, summing to 2.2 min.", "r²SCAN single point, 6 runs: from 11 s (6 atoms, 108 k-points) to 34 s (30 atoms, 4 k-points, cell with vacuum) on 4 vCPUs (Intel Xeon), summing to 2.2 min.", "r²SCAN single point with band energies, 3 runs (cell with vacuum): from 49 s (42 atoms, 12 k-points, bands at 18 k-points) to 93 s (72 atoms, 9 k-points, bands at 11 k-points) on 16 vCPUs (Intel Xeon), summing to 3.3 min.", "r²SCAN single point with band energies (6 atoms, 4×4×4 k-mesh, bands at 1 k-point): 7 s on 4 vCPUs (Intel Xeon).", "HSE06 single point with band energies (6 atoms, 4×4×4 k-mesh, bands at 1 k-point): 10 s on 16 vCPUs (AMD EPYC).", "HSE06 single point, 3 runs (cell with vacuum): from 41 s (30 atoms, 4 k-points) to 2.0 min (30 atoms, 6 k-points) on 16 vCPUs, summing to 3.4 min.", "Together these used 5.5 vCPU-hours.", "These runs were for 3 cuts of its faces together."]}}